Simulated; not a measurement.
{"step": "Ni(Me-amd)* → Ni* + Me-amd*", "covered_by": "Ni*, 18 in the cell, or 15.6 a nm²", "abbreviations": {"Me-amd": "N,N'-dimethylacetamidinate, C4H9N2"}, "face": "NiSi₂(111)", "about": "Part of a network of reactions for the thermal atomic layer deposition of NiSi2 on itself. The slab was cut from the crystal at rev-vdW-DF2's lattice (a = 5.437 Å), and is 10.9 Å thick, with its lowest 50% of atoms held and Si outermost. In rev-vdW-DF2 it had the lowest surface energy of 18 endings of 9 low-index faces that aren't polar, each in its smallest cell, at chemical potentials midway between those of the film's equilibria with its two neighbouring solids. In rev-vdW-DF2's tests of this slab with Cl, CO and an adatom, a finer k-mesh than the energies' moved an energy of adsorption by up to 0.02 eV (2.5%), a wider cell (where the site was the same) by 0.009 eV (1.1%), and more held layers by 0.01 eV (1.2%), where the percentages are of those energies' mean size.", "method": "Plane-wave PAW DFT in our DFT code. rev-vdW-DF2 made the structures and vibrations, from starts that learned potentials proposed, and r²SCAN+rVV10, optB88-vdW and RPBE are single points on those structures. optB88-vdW is close kin to rev-vdW-DF2, so their agreement shows little. RPBE has no dispersion, so it binds large fragments too weakly, to the slab and to each other. A star marks what is adsorbed. Energies are electronic, with no zero-point energy unless they say so. PET-MAD ran with D3 dispersion. The slab is Ni36Si72, with its lowest 54 atoms held, in a cell of 1.15 nm² by 30 Å, with a dipole correction. Its k-mesh is 2×2 shifted for structures and 3×3 shifted for energies, which are extrapolated from a Gaussian smearing of 0.2 eV. Each energy had a search for lower electronic states. rev-vdW-DF2's also tested for a magnet, and the other methods have spin only where it found one. But r²SCAN+rVV10, which favours magnets, was tried with spin on this layer in any case. In a bond or a structure the slab's atoms are marked (s) and the layer's (l), and z is from the slab's highest atom under the layer alone. Atoms count as bonded within 1.22 times the sum of their covalent radii plus 0.1 Å, and hollows of different stacking aren't told apart. Wavenumbers are with the slab held still, so by the reduced mass the stretch of a bond to one of its atoms is too low, by up to about half where that atom is much the lighter. The layer is held still too, so the stretch of a heavy atom's bond to one of its light atoms can be several times too low. The layer serves as the surface. Its atoms stay near their places in the lowest arrangement found in which all touch the slab, and none of the slab's moves by over about 1.8 Å. Each energy is taken against that layer alone. Whatever the equation names is added to the whole layer. Whether such a layer would form, or last at a process's temperature, isn't tested here. Each reactant and product is at its lowest found, in a cell of its own with the whole layer.", "the_layer_alone_in_rev-vdW-DF2": {"copies_by_their_bonds": {"Ni to 3 Ni and 4 Si": 9, "Ni to 1 Ni and 3 Si": 9}, "contacts_of_bonding_length_between_copies": {"Ni–Ni": 27}, "it_rebuilds_the_face": "It moves atoms of the slab by up to about 1.4 Å."}, "search": "The learned potential PET-MAD began 32 scans, and refined the lowest. DFT tried 2 of its lowest paths, and a lower one may exist. Moves between sites are taken to be faster than the step.", "known_errors": ["Against 15 barriers of small molecules on Ru, Rh, Ir and NiAl, derived from measurements (three are those of functionals that match molecular beams, one of them RPBE), the mean absolute error was 0.41 eV (46% of the mean size) in rev-vdW-DF2, 0.50 (55%) in r²SCAN+rVV10, 0.35 (39%) in optB88-vdW and 0.16 (18%) in RPBE. On average rev-vdW-DF2 put the 7 from the gas 0.56 eV (77%) too low, the 5 splittings on the surface 0.29 eV (31%) too low and the 3 recombinations 0.28 eV (22%) too high. In rev-vdW-DF2, 29 differences between them of over 0.2 eV (0.87 on average) were 58% off, and 86% had the right sign. So rev-vdW-DF2 missed our pass mark (0.2 eV and 25%, with differences under 50% off and 85% right in sign). RPBE met it. Trends between faces are barely tested. No measured case had a halogen, a precursor or a large ligand, or was on Mo or a silicide.", "In all 26 whole reactions that were checked against tabulated enthalpies (of metal halides, carbonyls and RuO₄), all four methods put the way from the gaseous precursor to the film too far uphill, by a mean 1.6 to 1.9 eV a molecule (47% to 57% of the mean size). Their spread doesn't show this error, and how it's shared among the steps is unknown.", "That check is of clean faces. Among spectators only two values were checked, water's binding among O on Ru and CO's barrier to burning among O on Rh (with 0.44 of a layer, against the measured 0.5), and the mean absolute error was 0.18 eV (20% of the mean size) in rev-vdW-DF2, 0.33 (37%) in r²SCAN+rVV10, 0.18 (21%) in optB88-vdW and 0.27 (30%) in RPBE. These are too few for a pass.", "A lower arrangement may exist. A fragment that is no step's reactant has seldom had such a start.", "Of 161 random states and tops on covered faces, a search twice as long from another seed found one lower by over 0.1 eV for 29 (18%), by 1.12 eV at most, and only a higher one for 25. It found one for 1 of the 2 that had none.", "In 14 random cases with no spin in the narrower cells, VASP's r²SCAN+rVV10 gave the saddles' heights over their two ends within 0.008 eV of this program's on average (1.0% of their mean size), and 0.04 eV at worst."], "outcome": "The top is a saddle that was converged on DFT's forces, with a negative curvature along its mode. DFT relaxations from its two sides gave the structures before and after it. Those could stop at 0.05 eV/Å, so either may be a shelf and no true minimum.", "top_above_the_reactants_eV": {"covered": {"rev-vdW-DF2": 0.48, "r²SCAN+rVV10": 0.62, "optB88-vdW": 0.45, "RPBE": 0.62, "range": "0.17 eV, 31% of their mean size (0.17 eV without RPBE)"}, "clean": {"rev-vdW-DF2": 1.28, "r²SCAN+rVV10": 1.33, "optB88-vdW": 1.25, "RPBE": 1.29}}, "top_above_the_products_eV": {"covered": {"rev-vdW-DF2": 0.27, "r²SCAN+rVV10": 0.28, "optB88-vdW": 0.26, "RPBE": 0.41, "range": "0.15 eV, 49% of their mean size (0.02 eV without RPBE)"}, "clean": {"rev-vdW-DF2": 0.87, "r²SCAN+rVV10": 0.93, "optB88-vdW": 0.84, "RPBE": 0.81}}, "reaction_energy_eV": {"covered": {"rev-vdW-DF2": 0.22, "r²SCAN+rVV10": 0.34, "optB88-vdW": 0.19, "RPBE": 0.21, "range": "0.15 eV, 63% of their mean size (0.15 eV without RPBE)", "signs": "agree"}, "clean": {"rev-vdW-DF2": 0.41, "r²SCAN+rVV10": 0.39, "optB88-vdW": 0.41, "RPBE": 0.49}}, "rise_of_the_top_from_the_clean_face_eV": {"rev-vdW-DF2": 0.3, "r²SCAN+rVV10": 0.36, "optB88-vdW": 0.28, "RPBE": 0.52, "range": "0.24 eV, 66% of their mean size (0.08 eV without RPBE)", "signs": "agree"}, "rates": {"about": "By transition-state theory, at kT/h over the highest in free energy of the top and the two sides, with no tunnelling, diffusion or count of equivalent paths. Where two fragments meet, a constant is per site, and is to be multiplied by both coverages. The adsorbate's atoms vibrate harmonically on a rigid slab, with imaginary modes and those under 50 cm⁻¹ raised to that, which understates the entropy of what is loosely bound. They leave out the layer's own vibrations and the entropy of its arrangements.", "°C": [200, 300, 400], "forward": {"rev-vdW-DF2_zero_point_change_to_the_top_eV": 0.0, "rev-vdW-DF2_prefactor_over_the_top_at_300_°C_per_s": "1.8e+12", "log10_rate_constant_per_s": {"rev-vdW-DF2": [7.1, 8.0, 8.6], "r²SCAN+rVV10": [5.6, 6.8, 7.6], "optB88-vdW": [7.4, 8.2, 8.9], "RPBE": [5.6, 6.8, 7.6], "range": [1.8, 1.4, 1.3], "range_without_RPBE": [1.8, 1.4, 1.3]}}, "backward": {"rev-vdW-DF2_zero_point_change_to_the_top_eV": -0.01, "rev-vdW-DF2_prefactor_over_the_top_at_300_°C_per_s": "8.6e+11", "log10_rate_constant_per_s": {"rev-vdW-DF2": [9.2, 9.7, 10.0], "r²SCAN+rVV10": [9.1, 9.6, 10.0], "optB88-vdW": [9.3, 9.7, 10.1], "RPBE": [7.7, 8.5, 9.0], "range": [1.6, 1.2, 1.1], "range_without_RPBE": [0.2, 0.1, 0.1]}}}, "in_rev-vdW-DF2": {"apart": {"Ni(Me-amd)*": "Ni to 4 Ni and 2 Si; N to 1 Ni", "Ni*": "Ni to 4 Ni and 3 Si", "Me-amd*": "N to 1 Ni; N to 1 Si"}, "along_the_path": {"before": {"eV_against_the_top_on_the_structures_mesh": -0.14, "parting_Ni1–N6_Å": 2.05, "bonded": "Ni to 4 Ni and 2 Si; N to 1 Si; N to 1 Ni"}, "top": {"eV_against_the_top_on_the_structures_mesh": 0.0, "parting_Ni1–N6_Å": 2.97, "bonded": "Ni to 4 Ni and 2 Si; N to 1 Si; N to 1 Ni"}, "after": {"eV_against_the_top_on_the_structures_mesh": -0.1, "parting_Ni1–N6_Å": 3.31, "bonded": "Ni to 4 Ni and 3 Si; N to 1 Ni and 1 Si; N to 1 Ni"}}, "at_the_top": {"bonds_to_the_slab_Å": {"Ni1–Ni(l)": [2.32, 2.38, 2.42, 2.54], "Ni1–Si(s)": [2.53, 2.56], "N6–Si(s)": [1.88], "N12–Ni(l)": [1.93]}, "own_bonds_Å": {"C2–N6": 1.47, "N6–C7": 1.36, "C7–C8": 1.5, "C7–N12": 1.32, "N12–C13": 1.46}, "bader_charge_e": -0.62, "bader_charges_e": {"Ni1": 0.01, "C2": 0.32, "N6": -1.35, "C7": 1.0, "C8": 0.02, "N12": -1.11, "C13": 0.32}, "work_function_eV": {"the_layer_alone": 4.96, "with_it": 3.73}, "wavenumbers_cm-1": "27 69 92 110 115 117 148 155 161 207 225 236 252 284 354 389 526 559 625 811 957 1003 1024 1073 1092 1114 1136 1154 1331 1355 1384 1409 1413 1426 1438 1440 1449 1453 1512 2898 2913 2948 2962 2972 3008 3014 3023 3062", "structure_Å": "Ni1 0.00 0.00 1.64; C2 -0.84 -3.39 3.28; H3 -1.73 -3.36 2.64; H4 -0.66 -4.44 3.57; H5 -1.05 -2.80 4.19; N6 0.29 -2.82 2.53; C7 1.43 -2.47 3.19; C8 1.70 -3.03 4.56; H9 1.10 -3.93 4.75; H10 2.76 -3.30 4.65; H11 1.48 -2.30 5.35; N12 2.27 -1.64 2.60; C13 3.48 -1.23 3.31; H14 3.28 -0.98 4.37; H15 4.26 -2.02 3.27; H16 3.89 -0.34 2.82; Si(s) -1.74 1.02 0.07; Si(s) 0.14 -2.35 0.71; Ni(l) 0.16 -0.19 -0.66; Ni(l) 2.09 -1.15 0.74; Ni(l) -1.81 -1.17 0.54; Ni(l) 0.18 2.11 0.55"}}, "notes": ["The equation's Ni* is a further atom on the whole layer, which is often bound more weakly than the layer's own, and its coverage isn't the layer's."], "doubts": ["Some of these results are doubtful; see the notes after them."], "notes_on_the_results": {"doubts": ["On a rigid slab the saddle has no imaginary mode, so its lowest one is left out of the rates."]}, "run_times": ["a search for a fragment's layers with the learned potential PET-MAD (135 atoms): 3,081 s on 16 vCPUs (AMD EPYC).", "anneals by molecular dynamics, and relaxations with a learned potential, and not DFT (126 atoms): 50 s on one shared H100.", "relaxations with a learned potential, and not DFT (126 atoms): 1 s on one shared H100.", "rev-vdW-DF2 relaxation of a slab in our DFT code, 3 runs (126 atoms): 97 to 209 s each on 16 vCPUs (AMD EPYC, Intel Xeon).", "rev-vdW-DF2 single point on a slab in our DFT code, with a search for lower electronic states, 4 runs (126 to 142 atoms): 41 to 895 s each on 16 vCPUs (AMD EPYC, Intel Xeon).", "a search for a fragment's poses with the learned potential PET-MAD (142 atoms): 1,802 s on 16 vCPUs (AMD EPYC).", "a search for a step's saddles with the learned potential PET-MAD (142 atoms): 3,384 s on 16 vCPUs (AMD EPYC).", "rev-vdW-DF2 search for a saddle and its ends in our DFT code, with the learned potential PET-MAD choosing the steps (142 atoms): 1,931 s on 16 vCPUs (Intel Xeon).", "r²SCAN+rVV10 single point on a slab in our DFT code, with a search for lower electronic states, 2 runs (126 to 142 atoms): 452 to 867 s each on 16 vCPUs (Intel Xeon).", "optB88-vdW single point on a slab in our DFT code, with a search for lower electronic states, 2 runs (126 to 142 atoms): 69 to 110 s each on 16 vCPUs (AMD EPYC, Intel Xeon).", "RPBE single point on a slab in our DFT code, with a search for lower electronic states, 2 runs (126 to 142 atoms): 60 to 117 s each on 16 vCPUs (AMD EPYC, Intel Xeon).", "r²SCAN+rVV10 single point on a slab in our DFT code, with a search for lower electronic states, 2 runs (126 to 142 atoms): 729 to 1,396 s each on 32 vCPUs (Intel Xeon).", "rev-vdW-DF2 force constants of an adsorbate by finite differences in our DFT code, 3 runs (142 atoms): 878 to 2,457 s each on 16 vCPUs (AMD EPYC, Intel Xeon)."]}